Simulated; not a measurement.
{"formula": "MgGa5", "space_group": "Cm", "property": "relaxed structure and formation energy", "method": {"name": "r²SCAN", "program": "dft", "known_error": "On alloys and other crystals with few anions or none in our tests, it missed measured formation enthalpies by 0.05 eV per atom and volumes by 1.5% on average. Its competing phases and elements may have used any of our builds. Put on one zero, their energies agreed within 0.13 meV per atom in nine of ten, but about one magnetic run in fifty ended in another state."}, "notes": ["The hull is built from a list of measured and predicted phases of these elements, in the same method. Most of those were relaxed by a learned potential and then loosely by DFT, which in a few left the potential's cell as it was.", "The states at the Fermi level are averaged over about 0.1 eV.", "A label such as Ga1 counts that element's sites, in the structure's order.", "The formation energy is relative to hcp Mg and α-Ga."], "structure": {"cell": {"a": 10.408, "b": 3.017, "c": 7.644, "beta": 114.84}, "sites": [["Mg", "2a", 0, 0, 0], ["Ga", "2a", 0.007, 0, 0.6038], ["Ga", "2a", 0.2899, 0, 0.6731], ["Ga", "2a", 0.3992, 0, 0.2632], ["Ga", "2a", 0.6891, 0, 0.3393], ["Ga", "2a", 0.712, 0, 0.9409]], "relaxed_in": "r²SCAN", "before_relaxation": {"source": "a calculated one from the Alexandria database", "space_group": "Cm", "cell": {"a": 10.978, "b": 3.085, "c": 7.142, "beta": 109.27}, "sites": [["Mg", "2a", 0, 0, 0], ["Ga", "2a", 0.0452, 0, 0.608], ["Ga", "2a", 0.317, 0, 0.6656], ["Ga", "2a", 0.3988, 0, 0.2772], ["Ga", "2a", 0.6845, 0, 0.3348], ["Ga", "2a", 0.719, 0, 0.9438]]}}, "values": {"formation_energy_eV_per_atom": 0.049, "energy_above_hull_meV_per_atom": 129, "cohesive_energy_eV_per_atom": 2.6, "band_gap_eV": 0.0, "states_at_fermi_level_per_eV_per_atom": 0.35, "unenhanced_sommerfeld_coefficient_mJ_per_K2_per_mol_of_atoms": 0.83, "density_g_per_cm3": 5.69, "volume_Å3_per_atom": 18.15, "magnetic_order": "none", "dimensions_of_bonding": 3, "is_polar": true, "nearest_neighbours_Å": {"Ga–Ga": 2.76, "Mg–Ga": 2.84}, "neighbours": {"Mg": "10 Ga at 2.84 to 3.06 Å and 2 Mg at 3.02 Å [anticuboctahedron]", "Ga1": "10 Ga at 2.76 to 3.07 Å and 1 Mg at 3.06 Å", "Ga2": "9 Ga at 2.76 to 3.02 Å and 2 Mg at 2.95 Å", "Ga3": "9 Ga at 2.80 to 3.02 Å and 2 Mg at 3.03 Å", "Ga4": "9 Ga at 2.76 to 3.15 Å and 2 Mg at 2.93 Å", "Ga5": "3 Mg (1 at 2.84 and 2 at 2.86 Å) and 9 Ga at 2.85 to 3.15 Å [anticuboctahedron]"}, "lowest_mixture_of_other_formulas": [{"formula": "Mg2Ga5", "space_group": "I4/mmm", "share_of_atoms": 0.583, "formation_energy_eV_per_atom": -0.137, "structure_is_from": "the Materials Project"}, {"formula": "Ga", "share_of_atoms": 0.417}], "energy_above_that_mixture_meV_per_atom": 129}, "notes_on_the_results": {"notes": ["DFT reaches this structure both by itself and after a learned potential has taken the relaxation's first steps. No distortion of lower symmetry was looked for, except any that an order of spins or orbitals brings, so the crystal may be unstable against one.", "Another structure of this formula, one from the Materials Project in space group C2/m, lies 22 meV per atom below the crystal. That structure has a formation energy of 0.027 eV per atom and 18.1 Å³ per atom, and is listed with 6 atoms in its primitive cell. On its own mesh of k-points, that structure's gap is zero in r²SCAN.", "No moments survive from a start with parallel spins."]}, "run_times": {"relaxation_and_ground_state": ["The learned potential PET-MAD, first guess at the structure, which DFT may not use (6 atoms): 14 s on 4 vCPUs (AMD EPYC).", "r²SCAN single point, 5 runs (6 atoms): from 10 s (288 k-points, light settings) to 38 s (800 k-points) on 4 vCPUs (Intel Xeon), summing to 1.8 min.", "r²SCAN relaxation, 3 runs (6 atoms): from 17 s (400 k-points, 9 steps) to 22 s (800 k-points, 6 steps) on 16 vCPUs (Intel Xeon), summing to 57 s.", "r²SCAN relaxation, 2 runs (6 atoms): 9 s (144 k-points, 4 steps) and 19 s (135 k-points, 10 steps) on 4 vCPUs (Intel Xeon).", "r²SCAN single point with band energies (6 atoms, 400 k-points, bands at 571 k-points): 6 s on 16 vCPUs (AMD EPYC).", "Together these used 27 vCPU-minutes."]}}